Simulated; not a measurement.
{"formula": "C18H15NO5", "space_group": "Cc", "property": "relaxed structure and formation energy", "method": {"name": "r²SCAN+rVV10", "program": "dft", "known_error": "On molecular and organic crystals with hydrogen in our tests, none with a Hubbard U, it put 14 formation energies 0.1 eV per atom below their measured enthalpies, and made volumes 5% too small, on average. Its competing phases and elements may have used any of our builds. Put on one zero, their energies agreed within 0.13 meV per atom in nine of ten, but about one magnetic run in fifty ended in another state."}, "notes": ["The hull is built from a list of measured and predicted phases of these elements, in the same method. Most of those were relaxed by a learned potential and then loosely by DFT, which in a few left the potential's cell as it was.", "The formation energy leaves out zero-point energy, which matters with so much hydrogen, and in our tests those of compounds rich in N–H bonds lay 0.06 to 0.19 eV per atom below their measured enthalpies.", "The cohesive energy is relative to free atoms, and not to free molecules.", "An organic compound can lie far above the hull and still keep, since its bonds change only over high barriers.", "The groups are judged by their atoms' distances, and leave out bonds to metals.", "A label such as C1 counts that element's sites, in the structure's order.", "The formation energy is relative to graphite, H₂ molecules, O₂ molecules and N₂ molecules.", "Our list of phases has no other structure of this formula, so none was compared.", "In a crystal of molecules, the gap in r²SCAN+rVV10 was typically 35 to 45% narrower than by G₀W₀ in our tests."], "structure": {"cell": {"a": 12.568, "b": 12.665, "c": 9.694, "beta": 102.78}, "sites": [["C", "4a", 0, -0.0103, 0], ["C", "4a", 0.0249, 0.4805, 0.5346], ["C", "4a", 0.0353, 0.0766, 0.0861], ["C", "4a", 0.1137, 0.2944, 0.7187], ["C", "4a", 0.1163, 0.2907, 0.4593], ["C", "4a", 0.1442, 0.4618, 0.5872], ["C", "4a", 0.1657, 0.3422, 0.6027], ["C", "4a", 0.3031, -0.0099, 0.9221], ["C", "4a", 0.3134, 0.4742, 0.5125], ["C", "4a", 0.335, 0.2545, 0.1957], ["C", "4a", 0.3497, 0.3853, 0.5951], ["C", "4a", 0.361, 0.0831, 0.5169], ["C", "4a", 0.3551, 0.0782, 0.8823], ["C", "4a", 0.3898, 0.4643, 0.9637], ["C", "4a", 0.4506, 0.288, 0.2573], ["C", "4a", 0.4597, 0.3607, 0.6331], ["C", "4a", 0.4715, 0.0677, 0.5736], ["C", "4a", 0.4656, 0.0904, 0.9383], ["H", "4a", 0.0578, 0.0593, 0.4615], ["H", "4a", 0.1212, 0.0966, 0.1161], ["H", "4a", 0.1744, 0.4991, 0.691], ["H", "4a", 0.1837, 0.4283, 0.9463], ["H", "4a", 0.217, 0.0222, 0.3778], ["H", "4a", 0.282, 0.2869, 0.2603], ["H", "4a", 0.3199, 0.1521, 0.5451], ["H", "4a", 0.3122, 0.1369, 0.8095], ["H", "4a", 0.3075, 0.2824, 0.0872], ["H", "4a", 0.3274, 0.1686, 0.1967], ["H", "4a", 0.3615, 0.3956, 0.8991], ["H", "4a", 0.4609, 0.3735, 0.2589], ["H", "4a", 0.4824, 0.2567, 0.3629], ["H", "4a", 0.4852, 0.2937, 0.7014], ["H", "4a", 0.5175, 0.1236, 0.6483], ["O", "4a", 0.0165, 0.3242, 0.3905], ["O", "4a", 0.0181, 0.2524, 0.6634], ["O", "4a", 0.1578, 0.298, 0.8429], ["O", "4a", 0.1605, 0.2223, 0.4071], ["O", "4a", 0.2781, 0.3201, 0.6451], ["N", "4a", 0.2022, 0.4969, 0.481]], "relaxed_in": "r²SCAN+rVV10", "before_relaxation": {"source": "a measured one from the Crystallography Open Database", "space_group": "Cc", "cell": {"a": 12.478, "b": 13.339, "c": 10.014, "beta": 103.02}, "sites": [["C", "4a", 0, 0.0005, 0], ["C", "4a", 0.0197, 0.4724, 0.5251], ["C", "4a", 0.0346, 0.082, 0.0842], ["C", "4a", 0.109, 0.3028, 0.7104], ["C", "4a", 0.1164, 0.2925, 0.4597], ["C", "4a", 0.1405, 0.4574, 0.5791], ["C", "4a", 0.1626, 0.3443, 0.5983], ["C", "4a", 0.2983, 0.0028, 0.9129], ["C", "4a", 0.3131, 0.4678, 0.511], ["C", "4a", 0.3386, 0.2625, 0.1918], ["C", "4a", 0.349, 0.384, 0.5932], ["C", "4a", 0.352, 0.0645, 0.5066], ["C", "4a", 0.3521, 0.0855, 0.8734], ["C", "4a", 0.3907, 0.476, 0.9638], ["C", "4a", 0.4509, 0.2859, 0.2509], ["C", "4a", 0.459, 0.3594, 0.6306], ["C", "4a", 0.462, 0.0537, 0.563], ["C", "4a", 0.463, 0.0952, 0.931], ["H", "4a", 0.0512, 0.0378, 0.4678], ["H", "4a", 0.1091, 0.0975, 0.1098], ["H", "4a", 0.1662, 0.4934, 0.6658], ["H", "4a", 0.1695, 0.4811, 0.9034], ["H", "4a", 0.2239, 0.0066, 0.3744], ["H", "4a", 0.2932, 0.2862, 0.2509], ["H", "4a", 0.3138, 0.1183, 0.5324], ["H", "4a", 0.3148, 0.1322, 0.8109], ["H", "4a", 0.3167, 0.2945, 0.1039], ["H", "4a", 0.3304, 0.1913, 0.1807], ["H", "4a", 0.3682, 0.4213, 0.907], ["H", "4a", 0.4595, 0.3578, 0.2634], ["H", "4a", 0.4734, 0.2541, 0.3399], ["H", "4a", 0.482, 0.3041, 0.6863], ["H", "4a", 0.4984, 0.1002, 0.6265], ["O", "4a", 0.0174, 0.3236, 0.3868], ["O", "4a", 0.0209, 0.2505, 0.6586], ["O", "4a", 0.1437, 0.3184, 0.8289], ["O", "4a", 0.1621, 0.2274, 0.4142], ["O", "4a", 0.2761, 0.3233, 0.6432], ["N", "4a", 0.2008, 0.4891, 0.4782]]}}, "values": {"formation_energy_eV_per_atom": -0.232, "energy_above_hull_meV_per_atom": 234, "cohesive_energy_eV_per_atom": 5.18, "band_gap_eV": 3.22, "gap_is_direct": true, "least_direct_gap_eV": 3.22, "density_g_per_cm3": 1.44, "volume_Å3_per_atom": 9.65, "magnetic_order": "none", "covalent_groups_of_non_metals_per_formula_unit": {"C18H15NO5": 1}, "dimensions_of_bonding": 0, "is_polar": true, "nearest_neighbours_Å": {"H–N": 1.02, "C–H": 1.08, "C–O": 1.2, "C–C": 1.38, "C–N": 1.39}, "neighbours": {"C1, C3, C8, C12, C13, C14, C16 and C17": "1 H at 1.08 to 1.09 Å and 2 C at 1.38 to 1.40 Å (C–C–C 118 to 121°)", "C2": "3 C (2 at 1.39 and 1 at 1.49 Å)", "C4": "2 O at 1.21 and 1.31 Å (127° apart) and 1 C at 1.54 Å", "C5": "2 O at 1.20 and 1.35 Å (119° apart) and 1 C at 1.54 Å", "C6": "1 H at 1.10 Å, 1 N at 1.46 Å and 2 C at 1.49 and 1.54 Å", "C7": "1 O at 1.41 Å and 3 C at 1.54 Å", "C9": "1 N at 1.39 Å and 2 C at 1.40 Å", "C10": "3 H at 1.09 Å and 1 C at 1.50 Å", "C11 and C18": "2 C at 1.38 to 1.40 Å and 1 O at 1.39 Å", "C15": "2 H at 1.09 Å (109° apart), 1 O at 1.47 Å and 1 C at 1.50 Å (O–C–C 107°)", "H1, H2, H3, H5, H6, H7, H8, H9, H10, H11, H12, H13, H14 and H15": "1 C at 1.08 to 1.10 Å", "H4": "1 N at 1.02 Å, facing 1 O at 1.92 Å (N–H···O 167°)", "O1, O2 and O5": "2 C at 1.31 to 1.47 Å (118 to 122° apart)", "O3 and O4": "1 C at 1.20 to 1.21 Å", "N": "1 H at 1.02 Å and 2 C at 1.39 and 1.46 Å (C–N–C 115°)"}, "lowest_mixture_of_other_formulas": [{"formula": "C", "share_of_atoms": 0.449}, {"formula": "H2O", "space_group": "R-3", "share_of_atoms": 0.308, "formation_energy_eV_per_atom": -1.067, "structure_is_from": "the Materials Project"}, {"formula": "NH3·H2O", "space_group": "Pbca", "share_of_atoms": 0.179, "formation_energy_eV_per_atom": -0.675}, {"formula": "CH4", "space_group": "I-43m", "share_of_atoms": 0.064, "formation_energy_eV_per_atom": -0.258, "structure_is_from": "the Materials Project"}], "energy_above_that_mixture_meV_per_atom": 234}, "measured": ["Measured at an unlisted temperature: a = 12.478 Å, b = 13.339 Å, c = 10.014 Å and β = 103.02° (Zhang et al., Organic & biomolecular chemistry, 2012; COD 7152535). The relaxed volume is 7.3% smaller. In the measured cell, the relaxed fractional coordinates put the farthest atom 0.79 Å from its measured place."], "notes_on_the_results": {"notes": ["DFT reaches this structure both by itself and after a learned potential has taken the relaxation's first steps. No distortion of lower symmetry was looked for, except any that an order of spins or orbitals brings, so the crystal may be unstable against one.", "Its volume ends 7% smaller than in the measured structure from which it began. The calculation leaves out thermal and zero-point expansion.", "The strongest bonds, judged by their lengths, form separate C₁₈H₁₅O₅N groups, and the shortest contact between those is H–O at 1.92 Å. Between atoms other than H it is O–N at 2.92 Å.", "No moments survive from a start with parallel spins.", "The band gap is direct, at Γ."]}, "run_times": {"relaxation_and_ground_state": ["The learned potential PET-MAD, first guess at the structure, which DFT may not use (78 atoms): 82 s on 4 vCPUs (AMD EPYC).", "r²SCAN+rVV10 single point, 2 runs (78 atoms, 12 k-points, spin-polarised): 16 to 19 s each on 16 vCPUs.", "r²SCAN+rVV10 relaxation, 3 runs (78 atoms): from 53 s (8 k-points, 14 steps) to 65 s (54 k-points, 2 steps) on 16 vCPUs (Intel Xeon), summing to 2.9 min.", "r²SCAN+rVV10 single point with band energies, 2 runs (78 atoms, 18 k-points): 51 s (bands at 58 k-points) and 74 s (bands at 43 k-points) on 16 vCPUs.", "Together these used 95 vCPU-minutes."]}}